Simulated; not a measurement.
{"formula": "La3YO6", "space_group": "R-3", "property": "Bader charges", "method": {"name": "r²SCAN, with Bader's analysis of the density", "program": "our DFT code", "known_error": "In our tests on over 100 crystals, our DFT code's and VASP's mean charges of an element differed by 0.01 e in the median, and by about 0.3 e at most, in perchlorates, where our DFT code's match a calculation with all the electrons."}, "notes": ["A Bader charge is not an oxidation state: in a salt it's usually smaller, and in an alloy it also counts how the atoms share the space.", "Our own script averages the atoms' charges, and gives any maximum of the density on a bond between two like atoms of a non-metal or metalloid to those atoms.", "The remaining notes are on the crystal's structure and ground state.", "The gap in r²SCAN is typically 20 to 30% too narrow, by our tests."], "caution": "The crystal's structure or ground state is in some doubt; see the notes after the results.", "values": {"mean_charges_e": {"La": 2.1, "Y": 2.2, "O": -1.42}, "mean_basin_volumes_Å3": {"La": 20.0, "Y": 12.7, "O": 17.1}}, "structure": {"cell": {"a": 10.145, "c": 11.786}, "sites": [["La", "18f", 0.0384, 0.2661, 0.2089], ["Y", "3a", 0, 0, 0], ["Y", "3b", 0, 0, 0.5], ["O", "18f", 0.0273, 0.1845, 0.8776], ["O", "18f", 0.0304, 0.2122, 0.4057]], "relaxed_in": "r²SCAN", "starting_structure": "a calculated one from the Alexandria database"}, "ground_state": {"method": "r²SCAN", "program": "our DFT code", "energy_above_hull_meV_per_atom": 4, "magnetic_order": "none"}, "notes_on_the_results": {"notes": ["The remaining notes are on the crystal's structure and ground state.", "Learned potentials relaxed some other structures of this formula and put them higher, and DFT didn't calculate them, so one may still be lower."]}, "run_times": {"this_property": ["Our DFT code, r²SCAN single point with Bader charges (20 atoms, 112 k-points): 6 s on 16 vCPUs (AMD EPYC)."]}}